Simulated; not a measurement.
{"formula": "Rh2HfIn", "space_group": "I4/mmm", "property": "electric field gradients and quadrupole couplings", "method": {"name": "r²SCAN", "program": "dft", "known_error": "In our tests on 74 crystals, 83 quadrupole couplings of various elements lay typically 10% from the measured ones, and within 25% four times in five, though small ones can be far off."}, "notes": ["The gradients are for atoms at rest. Vzz is the tensor's principal value of largest size. A coupling is the size of eQVzz/h, for the isotope's tabulated quadrupole moment Q (Stone, IAEA, INDC(NDS)-0833, 2021).", "Spin–orbit coupling is left out, which can move the gradients at and beside Hf and In. In our tests it moved some heavy elements' by next to nothing, and Bi's in Bi₂Se₃ by over half."], "caution": "Some of these results are doubtful; see the notes after them.", "structure": {"cell": {"a": 4.354, "c": 7.016}, "sites": [["Rh", "4d", 0, 0.5, 0.25], ["Hf", "2a", 0, 0, 0], ["In", "2b", 0, 0, 0.5]], "relaxed_in": "r²SCAN", "starting_structure": "a calculated one from the Open Quantum Materials Database"}, "values": {"sites": {"Rh": {"Vzz_1e21_V_per_m2": 0.35, "asymmetry": 0.0}, "Hf": {"Vzz_1e21_V_per_m2": -2.7, "asymmetry": 0.0, "isotope": "177Hf", "quadrupole_coupling_size_MHz": 220, "highest_NQR_line_MHz": 47.2}, "In": {"Vzz_1e21_V_per_m2": -0.81, "asymmetry": 0.0, "Vzz_axis": "along c", "isotope": "115In", "quadrupole_coupling_size_MHz": 15.1, "highest_NQR_line_MHz": 2.52}}}, "ground_state": {"method": "r²SCAN", "program": "dft", "energy_above_hull_meV_per_atom": 0, "magnetic_order": "none"}, "notes_on_the_results": {"notes": ["By Löwdin's projections, In's p orbital along the axis of Vzz holds 0.83 electrons, and the two across it 0.80 each on average. These counts move charge from anions to cations, so they compare only between sites with like neighbours, and to about 0.03 electron. In our tests an imbalance of under 0.2 electron followed the gradient poorly.", "At Rh and Hf, a coarser mesh of k-points may change the gradient by up to a quarter, or by 0.04 × 10²¹ V/m² where it is small."]}, "run_times": {"this_property": ["r²SCAN single point with electric field gradients (4 atoms, 15,552 k-points): 11 s on 16 vCPUs (AMD EPYC).", "r²SCAN single point with electric field gradients (4 atoms, 19×19×19 k-mesh): 33 s on 4 vCPUs (AMD EPYC).", "r²SCAN single point (4 atoms, 15×15×15 k-mesh): 35 s on 4 vCPUs (AMD EPYC).", "Together these used 7.5 vCPU-minutes."]}}